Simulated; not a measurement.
{"formula": "GaN", "space_group": "F-43m", "property": "the optical frequencies, with the atoms that move in each", "method": {"name": "lattice dynamics at Γ, starting from the crystal as relaxed in vdW-DF3-opt2", "program": "VASP 6.6.1", "run_in": "vdW-DF3-opt2", "as_run": ["VASP calculated the vibrations at Γ from displacements in vdW-DF3-opt2, for the relaxed crystal."], "in_general": "The harmonic frequencies at the zone centre of the primitive cell are calculated in the ground state's own method and magnetic order, for a metal or an insulator. They leave out the longitudinal shift, anharmonicity and the rest of the zone, so they can't show that a crystal is stable. Against 15 or more crystals' measurements, r²SCAN's and HSE06's highest frequency was typically 2 or 3% off, more if soft. Our DFT code gives the force constants, or VASP the forces on displaced atoms, from which our own scripts take them. The scripts impose the crystal's symmetry and the acoustic sum rule, and find the modes."}, "notes": ["VASP calculated the vibrations at Γ from displacements in vdW-DF3-opt2, for the relaxed crystal."], "structure": {"cell": {"a": 4.526}, "sites": [["Ga", "4a", 0, 0, 0], ["N", "4c", 0.25, 0.25, 0.25]], "relaxed_in": "vdW-DF3-opt2", "starting_structure": "a calculated one from the Open Quantum Materials Database"}, "values": {"lowest_optical_vibration_at_Γ_in_cm⁻¹": 529, "highest_vibration_at_Γ_without_the_longitudinal_shift_in_cm⁻¹": 529}, "notes_on_the_results": {"notes": ["Optical vibrations at Γ in cm⁻¹: 529 (×3). Its kinetic energy is 83% N and 17% Ga. In a polar crystal these are the transverse frequencies.", "Each element's frequency in cm⁻¹, if one of its atoms moved in every primitive cell, all in step, with the other atoms held, as a root mean square over sites and directions: Ga 216 and N 483. That leaves out the forces between an atom and its own copies, the nearest 3.2 Å away, so an atom that moved alone could be far faster. The root mean square of all the frequencies at Γ, with the three acoustic ones as zero, is 374 cm⁻¹."]}, "run_times": {"this_calculation": ["VASP, vdW-DF3-opt2 forces in one displaced cell for Γ phonons, 2 runs (2 atoms, 9×9×9 k-mesh): 14 to 26 s each on 16 vCPUs."]}}